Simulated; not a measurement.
{"formula": "MgNi5As2", "space_group": "Immm", "property": "Bader charges", "method": {"name": "r²SCAN, with Bader's analysis of the density", "program": "our DFT code", "known_error": "In our tests on over 100 crystals, our DFT code's and VASP's mean charges of an element differed by 0.01 e in the median, and by about 0.3 e at most, in perchlorates, where our DFT code's match a calculation with all the electrons."}, "notes": ["Sites are numbered by element in the order of the structure's list, and are given only where an element's atoms differ by 0.05 e or more.", "A Bader charge is not an oxidation state: in a salt it's usually smaller, and in an alloy it also counts how the atoms share the space.", "Our own script averages the atoms' charges, and gives any maximum of the density on a bond between two like atoms of a non-metal or metalloid to those atoms.", "Electrons between the atoms, as in an electride, count as an atom's unless the density has a maximum there."], "structure": {"cell": {"a": 3.513, "b": 6.618, "c": 9.06}, "sites": [["Mg", "2a", 0, 0, 0], ["Ni", "2d", 0.5, 0, 0.5], ["Ni", "8l", 0, 0.1923, 0.3595], ["As", "4j", 0.5, 0, 0.2464]], "relaxed_in": "r²SCAN", "starting_structure": "a calculated one from the Alexandria database"}, "values": {"mean_charges_e": {"Mg": 1.64, "Ni": -0.11, "As": -0.54}, "charges_of_unlike_sites_e": {"Ni1": -0.07, "Ni2": -0.12}, "mean_basin_volumes_Å3": {"Mg": 6.2, "Ni": 12.9, "As": 17.4}}, "ground_state": {"method": "r²SCAN", "program": "our DFT code", "energy_above_hull_meV_per_atom": 41, "magnetic_order": "none"}, "run_times": {"this_property": ["Our DFT code, r²SCAN single point with Bader charges (8 atoms, 864 k-points): 37 s on 4 vCPUs (AMD EPYC)."]}}